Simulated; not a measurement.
{"formula": "Cs2Cd(SeO3)2", "space_group": "R-3m", "property": "effective masses", "method": {"name": "r²SCAN without spin–orbit coupling or phonons, as the bare bands' conductivity masses, averaged over each edge's carriers at 300 K", "program": "The DFT code and BoltzTraP2 26.3.1", "known_error": "We have no test on bands as narrow as its holes', whose masses depend strongly on the functional, and whose real carriers often hop as small polarons, while in our tests the electrons' masses of 12 semiconductors were 8% off HSE06's."}, "notes": ["A carrier's mass is the harmonic mean over directions.", "The distance to the next band is the least at one k-point, among the states within 0.1 eV of the edge.", "Coordinates of k are in the reciprocal axes of the conventional cell.", "The remaining notes are on the crystal's structure and ground state.", "The gap in r²SCAN is typically 20 to 30% too narrow, by our tests."], "caution": "Some of these results are doubtful; see the notes after them.", "structure": {"cell": {"a": 5.837, "c": 20.978}, "sites": [["Cs", "6c", 0, 0, 0.1993], ["Cd", "3a", 0, 0, 0], ["Se", "6c", 0, 0, 0.3694], ["O", "18h", 0.1527, 0.8473, 0.5962]], "relaxed_in": "r²SCAN", "starting_structure": "a measured one from the Crystallography Open Database"}, "values": {"electron_mass_mₑ": 0.7, "electron_masses_by_direction_mₑ": {"in the ab plane": 0.51, "along c": 2.6}, "electron_density_of_states_mass_mₑ": 0.83, "effective_density_of_conduction_states_at_300_K_per_cm3": 1.9e+19, "conduction_bottom_at": "Γ", "distance_to_the_next_conduction_band_eV": 0.83, "hole_mass_mₑ": 7.8, "hole_masses_by_direction_mₑ": {"in the ab plane": 12, "along c": 4.5}, "hole_density_of_states_mass_mₑ": 25, "effective_density_of_valence_states_at_300_K_per_cm3": 3.1e+21, "valence_top_at": "near k = (0.26, 0.21, 1.5)", "distance_to_the_next_valence_band_eV": 0.0}, "ground_state": {"method": "r²SCAN", "program": "dft", "energy_above_hull_meV_per_atom": 0, "magnetic_order": "none"}, "notes_on_the_results": {"notes": ["HSE06 puts the valence top at zone-boundary point k = (0, 0, 1.5), so the holes' masses may differ from these."]}, "run_times": {"this_property": ["r²SCAN single point with band energies, 2 runs (11 atoms, 4×4×4 k-mesh): 7 s (bands at 1 k-point) and 9 s (bands at 32 k-points) on 4 vCPUs (AMD EPYC).", "r²SCAN single point with band energies, 4 runs (11 atoms, 4×4×4 k-mesh): from 7 s (bands at 165 k-points) to 14 s (bands at 216 k-points) on 16 vCPUs, summing to 39 s.", "BoltzTraP2, band interpolation and Boltzmann transport (11 atoms, 7 bands, 373 irreducible k-points): 6 s on 4 vCPUs (AMD EPYC).", "Together these used 12 vCPU-minutes."]}}